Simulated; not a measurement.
{"step": "Mo(PhEt)* + O* → Mo* + cyclo[C(CH2CH3)(O)CHCHCHCHCH]*", "abbreviations": {"PhEt": "ethylbenzene, C8H10"}, "face": "Mo(321)", "about": "Part of a network of reactions for the thermal atomic layer deposition of Mo on itself. The slab was cut from the crystal at rev-vdW-DF2's lattice (a = 3.149 Å), and is 8.2 Å thick, with its lowest 45% of atoms held. It has narrow (110) terraces, between close-packed steps. In rev-vdW-DF2's tests of this slab with Cl, CO and an adatom, a finer k-mesh than the energies' moved an energy of adsorption by up to 0.02 eV (0.9%), a wider cell (where the site was the same) by 0.010 eV (0.5%), and more held layers by 0.007 eV (0.4%), where the percentages are of those energies' mean size.", "method": "Plane-wave PAW DFT in our DFT code. rev-vdW-DF2 made the structures and vibrations, from starts that learned potentials proposed, and r²SCAN+rVV10, optB88-vdW and RPBE are single points on those structures. optB88-vdW is close kin to rev-vdW-DF2, so their agreement shows little, and RPBE has no dispersion, so it binds large fragments too weakly. A star marks what is adsorbed. Each fragment is alone in its cell on a clean face, where a film that grows is crowded and rough. Energies are electronic, with no zero-point energy unless they say so. The slab is Mo99, with its lowest 45 atoms held, in a cell of 1.67 nm² by 25 Å, with a dipole correction. Its k-mesh is 2×2 shifted for structures and 2×2 shifted for energies, which are extrapolated from a Gaussian smearing of 0.2 eV. Each energy had a search for lower electronic states. rev-vdW-DF2's also tested for a magnet, and the other methods have spin only where it found one. Wavenumbers are with the slab held still, so by the reduced mass the stretch of a bond to one of its atoms is too low, by up to about half where that atom is much the lighter. Reactants and products are each at their lowest found, and apart, from runs that aren't among those timed here. Atoms count as bonded within 1.22 times the sum of their covalent radii plus 0.1 Å, and hollows of different stacking aren't told apart.", "search": "The learned potential PET-MAD began 64 scans, and refined the lowest, which it also tried at 24 other places. Another learned potential climbed from 32 copies of the lowest tops. DFT tried 1 of the lowest paths, and a lower one may exist. Moves between sites and conformers are taken to be faster than the step. One calculator jumped between all these structures, which is the likely cause of any warning on its trajectory's energy.", "known_errors": ["Against 15 barriers of small molecules on Ru, Rh, Ir and NiAl, derived from measurements (three are those of functionals that match molecular beams, one of them RPBE), the mean absolute error was 0.41 eV (46% of the mean size) in rev-vdW-DF2, 0.50 (55%) in r²SCAN+rVV10, 0.35 (39%) in optB88-vdW and 0.16 (18%) in RPBE. On average rev-vdW-DF2 put the 7 from the gas 0.56 eV (77%) too low, the 5 splittings on the surface 0.29 eV (31%) too low and the 3 recombinations 0.28 eV (22%) too high. In rev-vdW-DF2, 29 differences between them of over 0.2 eV (0.87 on average) were 58% off, and 86% had the right sign. So rev-vdW-DF2 missed our pass mark (0.2 eV and 25%, with differences under 50% off and 85% right in sign). RPBE met it. Trends between faces are barely tested. No measured case had a halogen, a precursor or a large ligand, or was on Mo or a silicide.", "In all 26 whole reactions that were checked against tabulated enthalpies (of metal halides, carbonyls and RuO₄), all four methods put the way from the gaseous precursor to the film too far uphill, by a mean 1.6 to 1.9 eV a molecule (47% to 57% of the mean size). Their spread doesn't show this error, and how it's shared among the steps is unknown.", "A random 162 steps were searched again on PET-MAD alone, about three times as hard and from another seed. In rev-vdW-DF2 its top was over 0.1 eV lower (about 14% of a typical barrier) in 24, and that much higher in 11. Only 10 of the lower ones were converged saddles that lead to the products, and those were at most 0.5 eV lower.", "As a test of the program alone, VASP made r²SCAN+rVV10 single points on the same structures for 1099 steps of smaller fragments without spin. Its barriers differed from our DFT code's by a mean 0.004 eV (0.6% of their mean size), and by at most 0.03."], "outcome": "The top is a saddle that was converged on DFT's forces, with a negative curvature along its mode. DFT relaxations from its two sides gave the structures before and after it. Those could stop at 0.05 eV/Å, so either may be a shelf and no true minimum. It's the highest point of a path of several stages, not all of which DFT followed.", "top_above_the_reactants_eV": {"rev-vdW-DF2": 2.45, "r²SCAN+rVV10": 2.6, "optB88-vdW": 2.37, "RPBE": 2.39, "range": "0.23 eV, 9% of their mean size (0.23 eV without RPBE)"}, "reaction_energy_eV": {"rev-vdW-DF2": 1.69, "r²SCAN+rVV10": 1.83, "optB88-vdW": 1.63, "RPBE": 1.46, "range": "0.37 eV, 22% of their mean size (0.20 eV without RPBE)", "signs": "agree"}, "rates": {"about": "By transition-state theory, at kT/h over the highest in free energy of the top and the two sides, with no tunnelling, diffusion or count of equivalent paths. Where two fragments meet, a constant is per site, and is to be multiplied by both coverages. The adsorbate's atoms vibrate harmonically on a rigid slab, with imaginary modes and those under 50 cm⁻¹ raised to that, which understates the entropy of what is loosely bound.", "°C": [200, 300, 400], "forward": {"rev-vdW-DF2_zero_point_change_to_the_top_eV": 0.05, "rev-vdW-DF2_prefactor_over_the_top_at_300_°C_per_s": "5.3e+12", "log10_rate_constant_per_s": {"rev-vdW-DF2": [-13.9, -9.2, -6.0], "r²SCAN+rVV10": [-15.5, -10.5, -7.1], "optB88-vdW": [-13.1, -8.6, -5.4], "RPBE": [-13.2, -8.7, -5.5], "range": [2.4, 1.9, 1.7], "range_without_RPBE": [2.4, 1.9, 1.7]}}, "backward": {"rev-vdW-DF2_zero_point_change_to_the_top_eV": -0.03, "rev-vdW-DF2_prefactor_over_the_top_at_300_°C_per_s": "2.3e+12", "log10_rate_constant_per_s": {"rev-vdW-DF2": [4.6, 6.0, 6.9], "r²SCAN+rVV10": [4.4, 5.8, 6.8], "optB88-vdW": [4.7, 6.1, 7.0], "RPBE": [2.7, 4.4, 5.6], "range": [2.0, 1.7, 1.4], "range_without_RPBE": [0.3, 0.3, 0.2]}}}, "in_rev-vdW-DF2": {"apart": {"Mo(PhEt)*": "Mo to 6 Mo; C to 1 Mo (×3); H to 1 Mo; C to 2 Mo (×4)", "O*": "O to 3 Mo", "Mo*": "Mo to 6 Mo", "cyclo[C(CH2CH3)(O)CHCHCHCHCH]*": "C to 1 Mo (×5); O to 2 Mo; C to 2 Mo"}, "along_the_path": {"before": {"eV_against_the_top_on_the_structures_mesh": -0.09, "parting_Mo1–C16_Å": 2.58, "forming_C9–O20_Å": 1.55, "bonded": "Mo to 6 Mo; C to 1 Mo (×4); C to 2 Mo; O to 3 Mo"}, "top": {"eV_against_the_top_on_the_structures_mesh": 0.0, "parting_Mo1–C16_Å": 3.03, "forming_C9–O20_Å": 1.52, "bonded": "Mo to 6 Mo; C to 2 Mo (×3); C to 1 Mo (×2); O to 3 Mo"}, "after": {"eV_against_the_top_on_the_structures_mesh": -0.05, "parting_Mo1–C16_Å": 3.44, "forming_C9–O20_Å": 1.52, "bonded": "Mo to 6 Mo; C to 2 Mo (×4); C to 1 Mo; O to 3 Mo"}}, "at_the_top": {"bonds_to_the_slab_Å": {"Mo1–Mo(s)": [2.38, 2.62, 2.67, 2.95, 2.96, 3.0], "C10–Mo(s)": [2.33, 2.62], "C12–Mo(s)": [2.25], "C14–Mo(s)": [2.48, 2.5], "C16–Mo(s)": [2.37], "C18–Mo(s)": [2.31, 2.62], "O20–Mo(s)": [2.14, 2.18, 2.21]}, "own_bonds_Å": {"C2–C6": 1.53, "C6–C9": 1.53, "C9–C10": 1.51, "C10–C12": 1.44, "C12–C14": 1.43, "C14–C16": 1.47, "C9–C18": 1.55, "C16–C18": 1.49, "C9–O20": 1.52}, "bader_charge_e": -1.79, "bader_charges_e": {"Mo1": -0.07, "C2": 0.03, "C6": 0.06, "C9": 0.36, "C10": -0.26, "C12": -0.17, "C14": -0.23, "C16": -0.22, "C18": -0.29, "O20": -1.08}, "work_function_eV": {"clean": 4.46, "with_it": 3.94}, "d_band_centre_of_the_bonded_atoms_when_clean_eV": -0.18, "largest_move_of_a_slab_atom_Å": 0.22, "wavenumbers_cm-1": "30i 72 78 87 102 135 153 202 209 242 249 267 329 360 400 410 479 493 517 538 571 626 700 702 746 770 808 824 862 893 930 944 982 1024 1043 1062 1066 1102 1161 1244 1255 1260 1308 1333 1347 1361 1394 1411 1447 1452 2853 2893 2919 2944 2953 2955 2958 3011 3013 3069", "structure_Å": "Mo1 0.00 0.00 0.71; C2 3.98 5.09 3.77; H3 3.38 5.95 4.11; H4 4.68 5.44 3.00; H5 4.57 4.74 4.63; C6 3.11 3.95 3.24; H7 2.38 3.63 4.01; H8 3.74 3.08 3.01; C9 2.30 4.28 1.98; C10 1.41 5.50 2.04; H11 1.87 6.39 2.50; C12 0.01 5.32 2.31; H13 -0.59 6.15 2.70; C14 -0.64 4.08 2.01; H15 -1.66 3.96 2.43; C16 0.12 2.85 1.74; H17 -0.15 2.01 2.41; C18 1.57 3.03 1.43; H19 2.15 2.12 1.64; O20 3.31 4.66 0.91; Mo(s) -0.43 -0.69 -1.52; Mo(s) 1.97 0.69 -1.45; Mo(s) -2.43 0.93 -0.70; Mo(s) 0.03 2.34 -0.57; Mo(s) -0.25 -2.85 0.01; Mo(s) 2.08 -1.44 0.05; Mo(s) 0.18 5.43 0.07; Mo(s) 2.68 6.58 0.02; Mo(s) -2.10 3.92 0.02; Mo(s) 2.34 3.60 -0.68; Mo(s) 4.75 4.99 -0.70"}}, "notes": ["Whatever has over nine atoms other than H is in a wider cell than the rest. Each energy is taken against its own cell's clean slab."], "notes_on_the_results": {"doubts": ["Mo(PhEt)* has a ring that lies on the slab, and holds its Mo by only one carbon, so it's well on the way to splitting."]}, "run_times": ["a search for a fragment's poses with the learned potential PET-MAD (118 atoms): 1,025 s on 16 vCPUs (AMD EPYC).", "a search for a step's saddles with the learned potential PET-MAD (119 atoms): 6,300 s on 16 vCPUs (Intel Xeon).", "rev-vdW-DF2 search for a saddle and its ends in our DFT code, with the learned potential PET-MAD choosing the steps (119 atoms): 886 s on 16 vCPUs (Intel Xeon).", "rev-vdW-DF2 relaxation of a slab in our DFT code (99 atoms): 82 s on 16 vCPUs (AMD EPYC).", "rev-vdW-DF2 single point on a slab in our DFT code, with a search for lower electronic states, 3 runs (99 to 119 atoms): 57 to 1,021 s each on 16 vCPUs (AMD EPYC, Intel Xeon).", "r²SCAN+rVV10 single point on a slab in our DFT code, with a search for lower electronic states, 2 runs (99 to 119 atoms): 197 to 318 s each on 16 vCPUs (AMD EPYC).", "optB88-vdW single point on a slab in our DFT code, with a search for lower electronic states, 2 runs (99 to 119 atoms): 84 to 90 s each on 16 vCPUs (AMD EPYC).", "RPBE single point on a slab in our DFT code, with a search for lower electronic states, 2 runs (99 to 119 atoms): 51 to 59 s each on 16 vCPUs (AMD EPYC).", "searches for saddles and their ends with a learned potential, and not DFT (119 atoms): 24 s on one shared H100.", "rev-vdW-DF2 force constants of an adsorbate by finite differences in our DFT code, 4 runs (119 atoms): 1,012 to 3,238 s each on 16 vCPUs (AMD EPYC, Intel Xeon)."]}